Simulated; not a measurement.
{"step": "CH3CO* + O* → CH2CO* + OH*", "face": "Ni(111)", "about": "Part of a network of reactions for the thermal atomic layer deposition of Ni on itself. The slab was cut from the crystal at rev-vdW-DF2's lattice (a = 3.497 Å), and is 6.1 Å thick, with its lowest 50% of atoms held. It's a magnet in rev-vdW-DF2, with up to 0.7 μB on an atom, and the learned potentials that proposed its structures take no spin. In rev-vdW-DF2's tests of this slab with Cl, CO and an adatom, a finer k-mesh than the energies' moved an energy of adsorption by up to 0.01 eV (0.8%), a wider cell (where the site was the same) by 0.007 eV (0.4%), and more held layers by 0.01 eV (0.6%), where the percentages are of those energies' mean size. r²SCAN+rVV10 makes the clean slab a stronger magnet than rev-vdW-DF2 does (0.81 μB an atom against 0.65), and can stand apart on it: counted from CH₄ and H₂, it puts a C atom 0.48 eV higher, against at most 0.13 on the pure metals without spin.", "method": "Plane-wave PAW DFT in our DFT code. rev-vdW-DF2 made the structures and vibrations, from starts that learned potentials proposed, and r²SCAN+rVV10, optB88-vdW and RPBE are single points on those structures. optB88-vdW is close kin to rev-vdW-DF2, so their agreement shows little, and RPBE has no dispersion, so it binds large fragments too weakly. A star marks what is adsorbed. Each fragment is alone in its cell on a clean face, where a film that grows is crowded and rough. Energies are electronic, with no zero-point energy unless they say so. The slab is Ni64, with its lowest 32 atoms held, in a cell of 0.85 nm² by 22.5 Å, with a dipole correction. Its k-mesh is 2×2 shifted for structures and 3×3 shifted for energies, which are extrapolated from a Gaussian smearing of 0.2 eV. Each energy had a search for lower electronic states. rev-vdW-DF2's also tested for a magnet, and the other methods have spin only where it found one. Wavenumbers are with the slab held still, so by the reduced mass the stretch of a bond to one of its atoms is too low, by up to about half where that atom is much the lighter. Reactants and products are each at their lowest found, and apart, from runs that aren't among those timed here. Atoms count as bonded within 1.22 times the sum of their covalent radii plus 0.1 Å, and hollows of different stacking aren't told apart.", "search": "The learned potential PET-MAD began 18 scans and 40 guesses with the bonds half made, and refined the lowest, which it also tried at 24 other places. Another learned potential climbed from 32 copies of the lowest tops. DFT tried 4 of the lowest paths, and a lower one may exist. Moves between sites and conformers are taken to be faster than the step. One calculator jumped between all these structures, which is the likely cause of any warning on its trajectory's energy.", "known_errors": ["Against 15 barriers of small molecules on Ru, Rh, Ir and NiAl, derived from measurements (three are those of functionals that match molecular beams, one of them RPBE), the mean absolute error was 0.41 eV (46% of the mean size) in rev-vdW-DF2, 0.50 (55%) in r²SCAN+rVV10, 0.35 (39%) in optB88-vdW and 0.16 (18%) in RPBE. On average rev-vdW-DF2 put the 7 from the gas 0.56 eV (77%) too low, the 5 splittings on the surface 0.29 eV (31%) too low and the 3 recombinations 0.28 eV (22%) too high. In rev-vdW-DF2, 29 differences between them of over 0.2 eV (0.87 on average) were 58% off, and 86% had the right sign. So rev-vdW-DF2 missed our pass mark (0.2 eV and 25%, with differences under 50% off and 85% right in sign). RPBE met it. Trends between faces are barely tested. No measured case had a halogen, a precursor or a large ligand, or was on Mo or a silicide.", "A random 162 steps were searched again on PET-MAD alone, about three times as hard and from another seed. In rev-vdW-DF2 its top was over 0.1 eV lower (about 14% of a typical barrier) in 24, and that much higher in 11. Only 10 of the lower ones were converged saddles that lead to the products, and those were at most 0.5 eV lower.", "As a test of the program alone, VASP made r²SCAN+rVV10 single points on the same structures for 1099 steps of smaller fragments without spin. Its barriers differed from our DFT code's by a mean 0.004 eV (0.6% of their mean size), and by at most 0.03."], "outcome": "The top is a saddle that was converged on DFT's forces, with a negative curvature along its mode. DFT relaxations from its two sides gave the structures before and after it. Those could stop at 0.05 eV/Å, so either may be a shelf and no true minimum.", "top_above_the_reactants_eV": {"rev-vdW-DF2": 1.14, "r²SCAN+rVV10": 0.98, "optB88-vdW": 1.15, "RPBE": 1.2, "range": "0.22 eV, 20% of their mean size (0.17 eV without RPBE)"}, "reaction_energy_eV": {"rev-vdW-DF2": 0.42, "r²SCAN+rVV10": 0.12, "optB88-vdW": 0.5, "RPBE": 0.61, "range": "0.49 eV, 119% of their mean size (0.38 eV without RPBE)", "signs": "agree"}, "rates": {"about": "By transition-state theory, at kT/h over the highest in free energy of the top and the two sides, with no tunnelling, diffusion or count of equivalent paths. Where two fragments meet, a constant is per site, and is to be multiplied by both coverages. The adsorbate's atoms vibrate harmonically on a rigid slab, with imaginary modes and those under 50 cm⁻¹ raised to that, which understates the entropy of what is loosely bound.", "°C": [200, 300, 400], "forward": {"rev-vdW-DF2_zero_point_change_to_the_top_eV": -0.11, "rev-vdW-DF2_prefactor_over_the_top_at_300_°C_per_s": "1.8e+12", "log10_rate_constant_per_s": {"rev-vdW-DF2": [1.3, 3.2, 4.6], "r²SCAN+rVV10": [3.0, 4.6, 5.8], "optB88-vdW": [1.2, 3.1, 4.5], "RPBE": [0.7, 2.7, 4.2], "range": [2.3, 1.9, 1.6], "range_without_RPBE": [1.8, 1.5, 1.3]}}, "backward": {"rev-vdW-DF2_zero_point_change_to_the_top_eV": -0.06, "rev-vdW-DF2_prefactor_over_the_top_at_300_°C_per_s": "3.7e+12", "log10_rate_constant_per_s": {"rev-vdW-DF2": [5.6, 6.8, 7.6], "r²SCAN+rVV10": [4.0, 5.5, 6.5], "optB88-vdW": [6.3, 7.4, 8.2], "RPBE": [7.0, 7.9, 8.6], "range": [3.0, 2.4, 2.1], "range_without_RPBE": [2.3, 1.9, 1.7]}}}, "in_rev-vdW-DF2": {"apart": {"CH3CO*": "C to 2 Ni; O to 1 Ni", "O*": "O to 3 Ni", "CH2CO*": "C to 2 Ni; C to 3 Ni; O to 1 Ni", "OH*": "O to 3 Ni"}, "along_the_path": {"before": {"eV_against_the_top_on_the_structures_mesh": -1.08, "parting_C1–H2_Å": 1.1, "forming_H2–O7_Å": 3.09, "bonded": "C to 1 Ni; O to 1 Ni; O to 3 Ni"}, "top": {"eV_against_the_top_on_the_structures_mesh": 0.0, "parting_C1–H2_Å": 1.63, "forming_H2–O7_Å": 1.1, "bonded": "C to 1 Ni; O to 1 Ni; O to 3 Ni"}, "after": {"eV_against_the_top_on_the_structures_mesh": -0.01, "parting_C1–H2_Å": 1.94, "forming_H2–O7_Å": 1.02, "bonded": "C to 1 Ni; O to 1 Ni; O to 3 Ni"}}, "at_the_top": {"bonds_to_the_slab_Å": {"C5–Ni(s)": [1.9], "O6–Ni(s)": [1.92], "O7–Ni(s)": [1.92, 1.93, 1.94]}, "own_bonds_Å": {"C1–H3": 1.09, "C1–H4": 1.1, "C1–C5": 1.39, "C5–O6": 1.28, "H2–O7": 1.1}, "bader_charge_e": -1.08, "bader_charges_e": {"C1": -0.15, "H2": 0.51, "H3": 0.04, "H4": 0.05, "C5": 0.55, "O6": -1.04, "O7": -1.04}, "work_function_eV": {"clean": 5.33, "with_it": 5.18}, "d_band_centre_of_the_bonded_atoms_when_clean_eV": -1.46, "moment_of_the_cell_μB": {"clean": 41.45, "with_it": 40.86}, "largest_move_of_a_slab_atom_Å": 0.12, "wavenumbers_cm-1": "381i 113 147 190 256 306 348 416 463 568 610 667 876 981 1047 1100 1335 1392 1614 3012 3123", "structure_Å": "C1 0.00 0.00 2.89; H2 1.21 0.78 2.14; H3 0.46 -0.99 2.83; H4 -0.16 0.43 3.89; C5 -0.86 0.41 1.88; O6 -1.67 1.40 1.94; O7 1.82 1.14 1.29; Ni(s) -0.68 -0.27 0.11; Ni(s) -1.91 1.89 0.11; Ni(s) 1.84 -0.30 0.03; Ni(s) 0.60 1.92 0.02; Ni(s) 3.12 1.91 0.10"}}, "run_times": ["a search for a fragment's poses with the learned potential PET-MAD (70 atoms): 373 s on 16 vCPUs (Intel Xeon).", "a search for a step's saddles with the learned potential PET-MAD (71 atoms): 2,202 s on 16 vCPUs (Intel Xeon).", "rev-vdW-DF2 search for a saddle and its ends in our DFT code, with the learned potential PET-MAD choosing the steps, 2 runs (71 atoms): 585 to 3,281 s each on 16 vCPUs (AMD EPYC, Intel Xeon).", "rev-vdW-DF2 relaxation of a slab in our DFT code (64 atoms): 78 s on 16 vCPUs (AMD EPYC).", "rev-vdW-DF2 single point on a slab in our DFT code, with a search for lower electronic states, 3 runs (64 to 71 atoms): 145 to 357 s each on 16 vCPUs (AMD EPYC, Intel Xeon).", "r²SCAN+rVV10 single point on a slab in our DFT code, with a search for lower electronic states, 2 runs (64 to 71 atoms): 550 to 583 s each on 16 vCPUs (Intel Xeon).", "optB88-vdW single point on a slab in our DFT code, with a search for lower electronic states, 2 runs (64 to 71 atoms): 158 to 226 s each on 16 vCPUs (AMD EPYC).", "RPBE single point on a slab in our DFT code, with a search for lower electronic states, 2 runs (64 to 71 atoms): 185 to 316 s each on 16 vCPUs (Intel Xeon).", "searches for saddles and their ends with a learned potential, and not DFT (71 atoms): 10 s on one shared H100.", "rev-vdW-DF2 force constants of an adsorbate by finite differences in our DFT code, 2 runs (71 atoms): 335 to 522 s each on 16 vCPUs (AMD EPYC)."]}